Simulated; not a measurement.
{"formula": "LaBiCu2O2Se2", "space_group": "P4mm", "property": "point defect", "of": {"defect": "Zr on La's site"}, "method": {"name": "HSE06 supercell at one k-point, with the atoms held where r²SCAN left them after a search in PBEsol, and corrected for its size", "program": "VASP 6.6.1, with our DFT code for the band gap and the permittivities, and pydefect 0.10.1 for the correction"}, "notes": ["Charges from +1 to −1 were calculated, in a supercell of 64 atoms whose images lie 11.3 Å apart. There, at one mean-value k-point, away from Γ, VASP relaxed eight defect structures with PBEsol, and then, with r²SCAN, the best at each charge that the defect held. A relaxation stops, often at its first step in the second functional, once it is predicted to gain under 4 meV more in the first or 8 meV in the second, and that gain is counted. One that runs out of steps may have up to 50 meV left. The size correction (after Kumagai and Oba) uses a static permittivity of 23 to 63 by axis, from our DFT code's perturbation theory with r²SCAN. That functional gives this crystal a direct gap of only 0.48 eV, so the permittivity is a rough one, from a coarse k-mesh that avoids the points of high symmetry.", "Only the nearest neighbours are listed, so longer bonds may be left out.", "A shallow level's depth isn't the hybrid's own, since the model takes its mass and permittivity from the study in r²SCAN.", "The remaining notes are on the crystal's structure and ground state.", "r²SCAN binds monovalent Cu in oxides too weakly against divalent Cu and the metal, by about 0.1 eV for each Cu atom in our test against measurement. So it makes Cu₂O unstable against CuO and Cu, though the real one is stable.", "The ground state's two gaps alone don't show whether spin–orbit coupling has inverted the bands.", "r²SCAN puts Cu's and Ag's filled d levels too high, so such a compound's gap is typically 0.6 to 1.1 eV too narrow, and can close.", "With spin–orbit coupling a gap in r²SCAN is usually too narrow, unless the bands are inverted, so it needn't be nearer the real one than the gap without."], "caution": "Some of these results are doubtful; see the notes after them.", "structure": {"cell": {"a": 3.994, "c": 8.902}, "sites": [["La", "1a", 0, 0, 0], ["Bi", "1b", 0.5, 0.5, 0.2795], ["Cu", "2c", 0.5, 0, 0.6483], ["O", "2c", 0.5, 0, 0.1498], ["Se", "1a", 0, 0, 0.4843], ["Se", "1b", 0.5, 0.5, 0.8223]], "relaxed_in": "r²SCAN", "starting_structure": "a calculated one from the Open Quantum Materials Database"}, "values": {"host_band_gap_eV": 1.01, "stable_charges": [1, 0], "transition_levels": [{"charges": "+1/0", "above_valence_band_eV": 1.01, "below_conduction_band_eV": 0.0, "kind": "shallow donor"}]}, "ground_state": {"method": "r²SCAN", "program": "our DFT code", "energy_above_hull_meV_per_atom": 8, "magnetic_order": "none"}, "notes_on_the_results": {"notes": ["VASP then ran HSE06 on two of the defect's structures and on the perfect cell, with the atoms held. Those are the states that were stable in r²SCAN or might become so, with any other spin that lay lowest in PBEsol but that neither of the two could hold, and the hybrid hasn't tested any other charge. The valence-band top is the perfect cell's highest level, moved by r²SCAN's step from its k-point to the true top, and the gap of 1.0 eV is HSE06's by our DFT code. These values leave out spin–orbit coupling, which narrows the ground state's gap by 0.22 eV.", "As the Fermi level rises through the gap, the defect's charge goes from +1 to 0. (+1/0) is shallow: no deeper state of its electron was found, and a hydrogen-like model with a calculated band mass of 0.2 free-electron masses binds it by under 0.01 eV. No negative state was found to be stable in the gap.", "Counting from the valence-band top, the study from r²SCAN's energies, in the same gap, has (+1/0) shallow, under 0.01 eV from the conduction-band bottom by a hydrogen-like model.", "At a charge of +1, it has 4 O at 2.06 Å and 4 Se at 3.36 to 3.39 Å, where La had 4 O at 2.40 Å and 4 Se at 3.24 Å, and lies 0.5 Å off the site.", "In HSE06 some of the charge is in a band at a charge of 0, so that state is left out.", "Where Zr has a partly filled d or f shell, its levels are less sure, since its structures and spins come from semilocal functionals, and a hybrid too can misplace such a shell. At a charge of −1 the extra electrons spread widely from each of the search's usual starting structures that settled in PBEsol, whose conduction band lies too low. So three distorted starting structures were relaxed again at a k-point where that band lies 0.81 eV higher. None gave a settled structure with those electrons localised in the gap. A DX centre isn't ruled out.", "These further numbers aren't settled. A state at a charge of 0 isn't counted, since some of the charge is in a band. If it is counted, then by HSE06's own states, at +1 and 0, (+1/0) lies 0.50 eV inside the conduction band. The energy of so spread an electron depends on the cell. At its one k-point, the perfect crystal's lowest empty level lies 0.71 eV above the conduction-band bottom, and the electron gains up to 0.12 eV by exchange with itself."], "on_the_method": {"known_error": "Twenty donors' levels were 0.13 eV from measured ones on average, but the eight deeper than 0.1 eV were 0.3 off and the worst 1.2."}}, "run_times": {"this_property": ["Our DFT code, r²SCAN single point, 2 runs (8 atoms): 7 s (64 k-points) and 7 s (294 k-points) on 4 vCPUs (AMD EPYC).", "Our DFT code, HSE06 single point with band energies (8 atoms, 147 k-points, bands at 1 k-point): 56 s on 16 vCPUs (AMD EPYC).", "Our DFT code, r²SCAN single point with band energies (8 atoms, 128 k-points, bands at 4 k-points): 9 s on 4 vCPUs (AMD EPYC).", "Our DFT code, r²SCAN DFPT permittivity and Born charges with their ground state (8 atoms, 64 k-points): 4.7 min on 4 vCPUs (AMD EPYC).", "Our DFT code, r²SCAN DFPT Γ-point phonons with their ground state (8 atoms, 64 k-points): 21 min on 4 vCPUs (AMD EPYC).", "pydefect, finite-size charge corrections, 8 runs: 2 to 3 s each on 4 vCPUs, summing to 17 s.", "Its runs, timed or not, include those on the perfect crystal, and the semilocal search for the defect's structures."]}}